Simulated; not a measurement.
{"material": "amorphous SiO₂/largely crystalline HfO₂ with an oxide layer of 50% Gd and 50% Ta", "family": "dipole layers between amorphous silica and largely crystalline hafnia", "design": {"dopant": "Gd", "codopant": "Ta", "share": 50}, "added_cations_1e14_per_cm2": {"Gd": 3.63, "Ta": 3.63}, "method": "Learned potentials made this structure. NEP89 quenched the two films, and PET-MAD relaxed them, and then, with every mass set to 25 u, melted the middle of the stack at 5000 K, held it at 3200 K for 4.5 ps, cooled it to 1400 K in 9 ps and then to 100 K, and relaxed it. r²SCAN in VASP at 420 eV (PAW, Γ point, dipole correction) then relaxed it for up to 12 steps, towards 0.12 eV/Å. Atoms tagged 0 stayed where the potentials put them, and those tagged 2 moved as one body. A threshold shift is the vacuum step of a blank, which is the same stack with a layer of HfO₂, less this stack's. The learned potential is poor for open 4f shells, so it melted Y in place of Gd, and only the DFT relaxation tells the two apart. There Gd is trivalent, with its 4f electrons held in the core, so their levels are left out of the gap. Our DFT code has no PAW file of Eu, Gd or Yb with 4f in the core, so VASP calculated these cells. The undoped ones are our DFT code's.", "check_against_measurements": "This method missed its check: for six elements, differences between mean shifts were 0.32 V off, where 0.25 was allowed and predicting no change gives 0.44. That supports a large change's direction, and not its size. The other quantities are unchecked. Measured with Gd alone, in other stacks: about −0.35 V from a cap of unknown dose, though +0.11 V without the gate's silicon overlayer (Caraveo-Frescas et al., Applied Physics Letters, 2012).", "limits": "There is no silicon channel, gate metal or fixed charge, and the layer was put at the interface by hand. The potentials have no explicit long-range electrostatics. PET-MAD's energies favour large dipoles more than r²SCAN's do, so it probably exaggerates differences between layers. The slab's free faces can set its gap. The melt's height is fixed by an assumed volume for each oxide, which the added thickness mostly repeats.", "note": "This is one small glass. Its step scatters from glass to glass by 0.6 to 1.2 V, depending on the layer, so only the mean of many is a prediction. A state's shares are of its weight inside VASP's PAW spheres, and another division would give other shares.", "zero_of_the_shifts": "The blank only adds HfO₂ to HfO₂, which should shift nothing, yet its vacuum step lies 0.26 ± 0.05 V from that of the stack with no layer, for an unknown cause. So the zero of these shifts is unsure by about that much, and those from the blank were mostly more negative than the measured ones. This layer's mean shift is negative from the blank and positive from the stack with no layer, so the calculation doesn't show which way it moves a threshold.", "threshold_shift_of_all_cells_V": {"mean": -0.164, "standard_error": 0.07, "cells": 128, "mean_from_the_stack_with_no_layer": 0.1}, "r2SCAN": {"vacuum_step_hafnia_less_silica_eV": -1.078, "slab_gap_eV": 2.971, "highest_filled_state_shares": {"Si": 0.0, "O": 0.92, "Hf": 0.08, "Gd": 0.0, "Ta": 0.0}, "lowest_empty_state_shares": {"Si": 0.0, "O": 0.15, "Hf": 0.17, "Gd": 0.01, "Ta": 0.67}, "threshold_shift_V": -0.395, "largest_force_left_eV_per_angstrom": 0.193, "dopants": {"Gd": {"effective_coordination_number": 5.0, "oxygen_bond_angstrom": 2.269, "share_of_its_oxygens_on_Si": 0.44, "share_of_its_oxygens_on_Hf": 0.31}, "Ta": {"effective_coordination_number": 4.84, "oxygen_bond_angstrom": 1.934, "share_of_its_oxygens_on_Si": 0.18, "share_of_its_oxygens_on_Hf": 0.53}}, "Si_O_Si_bridges": 43, "oxygens_on_one_Si": 10, "O_O_bonds": 0}, "structure_from_the_learned_potentials": {"cell_angstrom": [10.5, 10.5, 30.0], "elements": "Si Si O O O O O Si O O Si O O O Si O O O Si O O Si Si O O O O Si O O O O Si O Si O Si O Si O O O O O Si O Si Si Si O O Si Si O O O O O O Si O O O O O Si O Si Si O Si O O O O Hf O Hf Hf Hf O O O O O O Hf Hf Hf O O O Hf Hf Hf O O O O O Hf O O O O Hf Hf O O Hf O Hf O O O Hf Hf O O O Hf Hf O O Hf O Hf Hf O Hf O Hf O O O O O O O O O O O O Gd Gd Ta O O O O O O O O O O O Gd O O O O Ta Ta O Gd Ta", "tags": "000111010100000011001001000110110001111011011111100000000101101100010110222122122112112112122112112122221111222212121212121111222122111111112222111111111111111111111111", "positions_angstrom": [[7.484, 8.54, 6.425], [7.099, 0.85, 6.414], [1.597, 6.34, 6.083], [5.979, 8.758, 11.812], [5.029, 5.231, 12.194], [1.747, 9.627, 12.98], [4.735, 9.194, 9.092], [2.187, 10.246, 11.528], [6.748, 2.186, 5.548], [10.01, 3.003, 11.522], [2.865, 2.581, 6.55], [6.34, 3.605, 7.658], [8.898, 7.745, 6.472], [1.711, 3.65, 6.114], [1.023, 4.974, 6.725], [5.766, 0.5, 7.314], [8.915, 5.093, 12.78], [8.008, 2.954, 14.071], [5.43, 6.338, 6.189], [4.28, 2.982, 5.91], [6.085, 0.842, 12.404], [6.027, 9.98, 8.564], [9.657, 0.68, 8.244], [9.521, 4.728, 15.34], [5.428, 6.012, 7.804], [2.886, 7.628, 8.04], [1.308, 4.886, 8.327], [10.239, 4.567, 11.926], [10.187, 5.521, 10.622], [9.919, 5.189, 6.533], [6.615, 0.147, 9.913], [8.323, 9.96, 11.726], [6.574, 5.019, 8.441], [10.076, 2.051, 9.038], [5.82, 3.424, 6.117], [1.694, 3.103, 10.267], [6.678, 10.147, 11.479], [1.024, 4.862, 12.808], [9.146, 9.127, 10.624], [6.456, 7.503, 5.759], [3.491, 0.676, 11.75], [6.966, 5.311, 14.451], [7.07, 8.876, 7.973], [0.057, 8.283, 10.905], [4.927, 4.383, 10.813], [6.314, 4.803, 10.013], [8.341, 4.562, 14.195], [4.661, 1.653, 12.308], [2.231, 9.42, 14.514], [3.097, 2.569, 8.15], [2.08, 8.963, 5.954], [1.762, 10.338, 6.784], [2.645, 7.499, 6.435], [8.332, 1.097, 7.434], [2.472, 10.2, 8.228], [7.482, 9.965, 5.614], [10.321, 6.966, 8.484], [2.571, 9.048, 10.484], [4.007, 6.961, 5.746], [9.934, 6.988, 10.063], [5.77, 2.857, 15.919], [2.395, 1.121, 6.03], [9.393, 10.004, 9.302], [3.672, 4.673, 9.785], [0.201, 0.15, 7.114], [9.241, 6.435, 7.362], [7.943, 5.784, 8.054], [0.413, 2.147, 10.461], [3.154, 8.936, 8.962], [0.933, 0.697, 11.007], [2.454, 3.854, 9.07], [5.884, 4.93, 5.461], [5.618, 4.157, 22.522], [5.62, 7.658, 22.516], [8.145, 0.664, 22.716], [0.555, 7.62, 20.415], [8.142, 7.662, 22.713], [4.361, 0.657, 24.1], [7.986, 2.395, 19.153], [9.611, 4.16, 24.111], [2.891, 7.654, 22.707], [6.129, 8.436, 16.37], [3.809, 4.345, 19.187], [0.37, 0.67, 22.518], [0.361, 2.299, 16.509], [1.235, 3.825, 18.607], [4.362, 4.155, 24.105], [10.37, 0.345, 16.83], [2.846, 9.492, 19.005], [5.651, 2.409, 24.479], [9.274, 4.308, 18.683], [0.367, 4.157, 22.528], [9.611, 7.66, 24.1], [7.835, 5.836, 19.388], [0.25, 4.241, 20.406], [3.212, 2.403, 24.534], [1.554, 9.53, 20.863], [1.523, 2.382, 20.787], [0.403, 9.412, 24.462], [9.578, 6.095, 20.343], [1.779, 9.408, 22.995], [0.369, 7.656, 22.518], [2.895, 0.66, 22.709], [3.212, 9.405, 24.52], [1.523, 5.805, 20.879], [0.187, 0.654, 20.368], [5.402, 4.016, 20.436], [6.818, 0.707, 18.741], [8.461, 5.915, 24.533], [9.614, 0.661, 24.103], [5.622, 0.667, 22.52], [1.775, 2.407, 23.008], [3.64, 9.268, 17.178], [5.651, 9.408, 24.467], [6.79, 2.415, 20.821], [7.027, 5.91, 23.005], [5.412, 0.519, 20.358], [8.143, 4.161, 22.725], [8.965, 9.177, 17.07], [3.213, 5.91, 24.531], [2.879, 4.815, 17.338], [7.03, 9.412, 23.003], [4.278, 2.292, 20.646], [7.922, 8.282, 14.23], [8.006, 9.458, 19.144], [8.348, 2.772, 17.012], [4.36, 7.655, 24.095], [1.775, 5.905, 23.007], [8.464, 9.411, 24.531], [2.887, 2.39, 19.156], [0.402, 5.912, 24.479], [7.027, 2.411, 23.01], [9.675, 9.214, 20.188], [1.674, 7.862, 18.834], [4.265, 9.438, 20.321], [2.288, 7.83, 14.949], [6.618, 5.716, 20.881], [4.078, 0.854, 18.582], [1.43, 0.588, 18.67], [1.23, 10.163, 15.585], [8.463, 2.41, 24.539], [5.651, 5.909, 24.472], [0.403, 2.407, 24.482], [2.892, 4.156, 22.722], [4.868, 4.396, 14.315], [6.466, 7.025, 12.863], [10.236, 3.93, 17.054], [3.778, 9.85, 14.755], [6.367, 0.363, 15.545], [4.34, 2.317, 13.741], [9.354, 0.751, 18.678], [7.519, 7.587, 18.694], [9.514, 2.48, 20.498], [6.738, 4.096, 18.885], [3.002, 4.828, 15.271], [8.835, 0.554, 15.463], [4.887, 2.813, 11.179], [0.957, 5.389, 16.753], [4.248, 1.021, 16.233], [8.408, 7.644, 10.292], [6.974, 9.683, 20.823], [4.04, 6.474, 17.063], [3.175, 2.833, 17.12], [7.393, 2.028, 15.572], [4.308, 7.912, 15.922], [4.891, 7.009, 14.355], [1.292, 5.895, 14.605], [7.643, 9.316, 15.671]]}, "structure_after_r2SCAN": {"cell_angstrom": [10.5, 10.5, 30.0], "elements": "Si Si O O O O O Si O O Si O O O Si O O O Si O O Si Si O O O O Si O O O O Si O Si O Si O Si O O O O O Si O Si Si Si O O Si Si O O O O O O Si O O O O O Si O Si Si O Si O O O O Hf O Hf Hf Hf O O O O O O Hf Hf Hf O O O Hf Hf Hf O O O O O Hf O O O O Hf Hf O O Hf O Hf O O O Hf Hf O O O Hf Hf O O Hf O Hf Hf O Hf O Hf O O O O O O O O O O O O Gd Gd Ta O O O O O O O O O O O Gd O O O O Ta Ta O Gd Ta", "tags": "000111010100000011001001000110110001111011011111100000000101101100010110222122122112112112122112112122221111222212121212121111222122111111112222111111111111111111111111", "positions_angstrom": [[7.484, 8.54, 6.425], [7.099, 0.85, 6.414], [1.597, 6.34, 6.083], [5.938, 8.772, 11.755], [4.941, 5.144, 12.164], [1.658, 9.605, 12.935], [4.735, 9.194, 9.092], [2.144, 10.212, 11.499], [6.748, 2.186, 5.548], [9.948, 2.958, 11.508], [2.865, 2.581, 6.55], [6.34, 3.605, 7.658], [8.898, 7.745, 6.472], [1.711, 3.65, 6.114], [1.023, 4.974, 6.725], [5.766, 0.5, 7.314], [8.759, 5.037, 12.724], [7.826, 2.907, 13.973], [5.43, 6.338, 6.189], [4.28, 2.982, 5.91], [6.043, 0.84, 12.386], [6.027, 9.98, 8.564], [9.657, 0.68, 8.244], [9.36, 4.645, 15.282], [5.428, 6.012, 7.804], [2.886, 7.628, 8.04], [1.308, 4.886, 8.327], [10.105, 4.535, 11.888], [10.039, 5.473, 10.571], [9.919, 5.189, 6.533], [6.615, 0.168, 9.899], [8.297, 9.956, 11.711], [6.574, 5.019, 8.441], [10.076, 2.051, 9.038], [5.82, 3.424, 6.117], [1.671, 3.099, 10.271], [6.657, 10.157, 11.46], [0.884, 4.858, 12.762], [9.113, 9.113, 10.61], [6.456, 7.503, 5.759], [3.464, 0.621, 11.681], [6.83, 5.282, 14.435], [7.07, 8.876, 7.973], [-0.003, 8.234, 10.933], [4.9, 4.332, 10.767], [6.296, 4.804, 10.011], [8.177, 4.504, 14.139], [4.608, 1.631, 12.226], [2.088, 9.374, 14.478], [3.097, 2.569, 8.15], [2.08, 8.963, 5.954], [1.762, 10.338, 6.784], [2.645, 7.499, 6.435], [8.332, 1.097, 7.434], [2.472, 10.2, 8.228], [7.482, 9.965, 5.614], [10.321, 6.966, 8.484], [2.53, 9.007, 10.466], [4.007, 6.961, 5.746], [9.873, 6.965, 10.05], [5.602, 2.754, 15.866], [2.395, 1.121, 6.03], [9.404, 10.0, 9.303], [3.653, 4.67, 9.758], [0.201, 0.15, 7.114], [9.241, 6.435, 7.362], [7.943, 5.784, 8.054], [0.394, 2.137, 10.463], [3.154, 8.936, 8.962], [0.908, 0.682, 10.987], [2.434, 3.843, 9.069], [5.884, 4.93, 5.461], [5.354, 4.037, 22.407], [5.356, 7.538, 22.4], [7.881, 0.544, 22.601], [0.279, 7.514, 20.316], [7.878, 7.542, 22.598], [4.097, 0.537, 23.984], [7.736, 2.282, 19.052], [9.347, 4.04, 23.996], [2.627, 7.534, 22.591], [5.968, 8.364, 16.309], [3.565, 4.257, 19.135], [0.107, 0.55, 22.403], [0.147, 2.174, 16.454], [0.983, 3.689, 18.547], [4.099, 4.036, 23.99], [10.198, 0.231, 16.802], [2.591, 9.374, 18.933], [5.387, 2.29, 24.364], [9.026, 4.197, 18.61], [0.103, 4.038, 22.413], [9.347, 7.541, 23.985], [7.58, 5.728, 19.261], [-0.028, 4.144, 20.316], [2.948, 2.283, 24.419], [1.296, 9.415, 20.758], [1.272, 2.244, 20.69], [0.139, 9.292, 24.347], [9.314, 6.0, 20.218], [1.516, 9.288, 22.88], [0.105, 7.536, 22.403], [2.631, 0.541, 22.594], [2.948, 9.286, 24.405], [1.238, 5.694, 20.773], [-0.073, 0.539, 20.272], [5.176, 3.908, 20.341], [6.542, 0.609, 18.63], [8.198, 5.796, 24.418], [9.351, 0.542, 23.988], [5.358, 0.548, 22.405], [1.511, 2.288, 22.893], [3.452, 9.137, 17.145], [5.387, 9.289, 24.352], [6.547, 2.306, 20.716], [6.763, 5.79, 22.89], [5.15, 0.415, 20.266], [7.879, 4.041, 22.61], [8.807, 9.058, 17.008], [2.949, 5.79, 24.416], [2.663, 4.744, 17.287], [6.766, 9.292, 22.888], [4.045, 2.204, 20.564], [7.778, 8.207, 14.136], [7.75, 9.367, 19.052], [8.148, 2.674, 16.928], [4.096, 7.535, 23.98], [1.511, 5.785, 22.892], [8.2, 9.291, 24.416], [2.648, 2.324, 19.104], [0.138, 5.792, 24.364], [6.763, 2.292, 22.895], [9.417, 9.11, 20.09], [1.406, 7.755, 18.739], [4.008, 9.343, 20.245], [2.157, 7.785, 14.906], [6.405, 5.587, 20.775], [3.784, 0.752, 18.546], [1.143, 0.428, 18.552], [1.047, 10.085, 15.527], [8.199, 2.29, 24.424], [5.387, 5.789, 24.356], [0.139, 2.287, 24.367], [2.628, 4.037, 22.607], [4.702, 4.368, 14.315], [6.333, 6.952, 12.748], [10.026, 3.812, 17.0], [3.627, 9.81, 14.732], [6.21, 0.264, 15.455], [4.219, 2.321, 13.618], [9.082, 0.64, 18.602], [7.296, 7.494, 18.617], [9.264, 2.368, 20.391], [6.49, 3.978, 18.779], [2.778, 4.778, 15.242], [8.668, 0.466, 15.416], [4.865, 2.747, 11.059], [0.749, 5.305, 16.745], [4.096, 0.939, 16.251], [8.354, 7.654, 10.234], [6.721, 9.59, 20.712], [3.901, 6.35, 16.994], [2.967, 2.775, 17.072], [7.223, 1.932, 15.456], [4.151, 7.816, 15.87], [4.736, 6.964, 14.274], [1.066, 5.878, 14.594], [7.499, 9.23, 15.593]]}, "run_times": ["melt and quench of 2 cells with the learned potential PET-MAD, 64 runs (168 atoms): 2,312 to 5,656 s each on 4 vCPUs (AMD EPYC, Intel Xeon).", "r²SCAN relaxation in VASP, 128 runs (168 atoms): 1,260 to 5,704 s each on 16 vCPUs (AMD EPYC, Intel Xeon).", "HSE06 single point in VASP, 4 runs (168 atoms): 2,047 to 4,325 s each on 16 vCPUs (AMD EPYC)."]}